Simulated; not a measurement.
{"series": "the step X–H + NH₃ → X–NH₂ + H₂ (X is the site's own atom), at the dangling bonds in a stack of Al₂O₃ on As-terminated In₀.₅Ga₀.₅As(001)", "what_changes": "the site", "about": "These values are gathered from the members' own records, and the series may have further members that aren't given here. A pair of members is compared in the methods that have both. The methods disagree on it if two put it in opposite orders, each by more than any stated margin, and it's otherwise too close to tell if one is within that margin. Signs are counted likewise. A percentage is null where the mean size is within the margin. Agreement between methods doesn't show that they're right.", "quantities": [{"quantity": "the barrier from the start, in eV", "methods_and_checks": ["Plane-wave PAW DFT, with waves that fade out about a cutoff of 510 eV and end at 561, the one k-point (¼, ¼, ¼) and 0.01 eV of Gaussian smearing. A learned potential proposed each route, and r²SCAN and HSE06 each relaxed its ends and its elastic band, unless a member's note says otherwise. The other hybrids are single points on HSE06's path, and the other functionals on r²SCAN's. Each member has its own lowest route, so the partner atoms can differ, as well as what the series changes. A route has a start and an end. Each is this route's own local minimum, with the reactants or the products side by side, and their lowest form can lie well under it. Against 10 measured activation energies of H₂'s reaction with dangling bonds and of the H's loss, with zero-point terms, HSE06 was 0.35 eV off on average (16% of their size). That missed our marks, but beat predicting no change between like cases. The others' mean misses were: HISS 0.36 eV (17%), r²SCAN 0.39 eV (18%). At the Si and Ge of a channel, its barriers counted from H₂ in the gas were on average 0.33 eV too low (21%), and its energies to free an H atom 0.48 eV too high (18%). Some of the measured barriers count from H₂ dissolved in the oxide, which could move that first error by 0.1 eV (6%) either way. Those are all in Si, SiGe, SiC or SiO₂, and no other material's, passivant's or step's energy was checked. On Al₂O₃ on As-terminated In₀.₅Ga₀.₅As(001): Its faces' As was allowed to bond to the film's metal but not to O, which sets a large dipole. Seven As atoms there are threefold. In HSE06 the film's bands, and probably its defects' levels with them, lie 1.7 eV lower against the channel than on a cation-terminated (001) face, and the barrier for electrons is 1.1 eV in place of 2.8. Measured barriers are nearer the latter."], "members": [{"member": "a dangling bond on As, backed by one Al, one Ga and one In, at H107, 1.0 Å into the In₀.₅Ga₀.₅As from interface 2, the lower As-terminated (001) face of In₀.₅Ga₀.₅As under Al₂O₃", "note": "In HSE06 the program warned that an end may lie above its minimum, which would make the barrier from it too low. In HSE06 the path passes a well of at least 0.87 eV, so it is more than one step, and only one of its tops was climbed. In HSE06 the path dips at least 0.87 eV under its end on that side of the top, so the barrier from that dip is higher.", "HSE06": 2.24, "HISS": 2.38, "r²SCAN": 2.3, "r²SCAN+rVV10": 2.3, "RPBE": 2.06}, {"member": "a dangling bond on As, backed by one As, one Ga and one In, at H105, 1.3 Å into the In₀.₅Ga₀.₅As from interface 1, the upper As-terminated (001) face of In₀.₅Ga₀.₅As under Al₂O₃", "note": "In HSE06 and r²SCAN an atom over 5 Å away moves by over 0.4 Å between the ends, so the energies may include a change in the stack itself. The two paths differ in whether O167–Al173 changes, so some of the functionals' spread may come from that.", "HSE06": 2.17, "HISS": 2.44, "r²SCAN": 2.08, "r²SCAN+rVV10": 2.06, "RPBE": 1.78}], "agreement": {"margin": 0.05, "all methods": {"on_each_member's_sign": {"agree": 2, "disagree": 0}, "on_each_pair's_order": {"agree": 0, "disagree": 1}}, "HISS against HSE06": {"on_each_member's_sign": {"agree": 2, "disagree": 0}, "on_each_pair's_order": {"agree": 0, "disagree": 1}, "mean_difference": 0.205, "mean_absolute_difference_as_percent_of_the_mean_size": 9.3, "mean_absolute_difference_in_changes_between_members_as_percent_of_their_mean_size": 185.7}, "r²SCAN against HSE06": {"on_each_member's_sign": {"agree": 2, "disagree": 0}, "on_each_pair's_order": {"agree": 1, "disagree": 0}, "mean_difference": -0.015, "mean_absolute_difference_as_percent_of_the_mean_size": 3.4, "mean_absolute_difference_in_changes_between_members_as_percent_of_their_mean_size": 214.3}, "r²SCAN+rVV10 against HSE06": {"on_each_member's_sign": {"agree": 2, "disagree": 0}, "on_each_pair's_order": {"agree": 1, "disagree": 0}, "mean_difference": -0.025, "mean_absolute_difference_as_percent_of_the_mean_size": 3.9, "mean_absolute_difference_in_changes_between_members_as_percent_of_their_mean_size": 242.9}, "RPBE against HSE06": {"on_each_member's_sign": {"agree": 2, "disagree": 0}, "on_each_pair's_order": {"agree": 1, "disagree": 0}, "mean_difference": -0.285, "mean_absolute_difference_as_percent_of_the_mean_size": 12.9, "mean_absolute_difference_in_changes_between_members_as_percent_of_their_mean_size": 300.0}}}, {"quantity": "the reverse barrier, in eV", "methods_and_checks": ["Plane-wave PAW DFT, with waves that fade out about a cutoff of 510 eV and end at 561, the one k-point (¼, ¼, ¼) and 0.01 eV of Gaussian smearing. A learned potential proposed each route, and r²SCAN and HSE06 each relaxed its ends and its elastic band, unless a member's note says otherwise. The other hybrids are single points on HSE06's path, and the other functionals on r²SCAN's. Each member has its own lowest route, so the partner atoms can differ, as well as what the series changes. A route has a start and an end. Each is this route's own local minimum, with the reactants or the products side by side, and their lowest form can lie well under it. Against 10 measured activation energies of H₂'s reaction with dangling bonds and of the H's loss, with zero-point terms, HSE06 was 0.35 eV off on average (16% of their size). That missed our marks, but beat predicting no change between like cases. The others' mean misses were: HISS 0.36 eV (17%), r²SCAN 0.39 eV (18%). At the Si and Ge of a channel, its barriers counted from H₂ in the gas were on average 0.33 eV too low (21%), and its energies to free an H atom 0.48 eV too high (18%). Some of the measured barriers count from H₂ dissolved in the oxide, which could move that first error by 0.1 eV (6%) either way. Those are all in Si, SiGe, SiC or SiO₂, and no other material's, passivant's or step's energy was checked. On Al₂O₃ on As-terminated In₀.₅Ga₀.₅As(001): Its faces' As was allowed to bond to the film's metal but not to O, which sets a large dipole. Seven As atoms there are threefold. In HSE06 the film's bands, and probably its defects' levels with them, lie 1.7 eV lower against the channel than on a cation-terminated (001) face, and the barrier for electrons is 1.1 eV in place of 2.8. Measured barriers are nearer the latter."], "members": [{"member": "a dangling bond on As, backed by one Al, one Ga and one In, at H107, 1.0 Å into the In₀.₅Ga₀.₅As from interface 2, the lower As-terminated (001) face of In₀.₅Ga₀.₅As under Al₂O₃", "note": "In HSE06 the program warned that an end may lie above its minimum, which would make the barrier from it too low. In HSE06 the path passes a well of at least 0.87 eV, so it is more than one step, and only one of its tops was climbed. In HSE06 the path dips at least 0.87 eV under its end on that side of the top, so the barrier from that dip is higher.", "HSE06": 0.83, "HISS": 0.76, "r²SCAN": 0.92, "r²SCAN+rVV10": 0.92, "RPBE": 1.04}, {"member": "a dangling bond on As, backed by one As, one Ga and one In, at H105, 1.3 Å into the In₀.₅Ga₀.₅As from interface 1, the upper As-terminated (001) face of In₀.₅Ga₀.₅As under Al₂O₃", "note": "In HSE06 and r²SCAN an atom over 5 Å away moves by over 0.4 Å between the ends, so the energies may include a change in the stack itself. The two paths differ in whether O167–Al173 changes, so some of the functionals' spread may come from that.", "HSE06": 1.0, "HISS": 1.15, "r²SCAN": 0.98, "r²SCAN+rVV10": 0.97, "RPBE": 0.89}], "agreement": {"margin": 0.05, "all methods": {"on_each_member's_sign": {"agree": 2, "disagree": 0}, "on_each_pair's_order": {"agree": 0, "disagree": 1}}, "HISS against HSE06": {"on_each_member's_sign": {"agree": 2, "disagree": 0}, "on_each_pair's_order": {"agree": 1, "disagree": 0}, "mean_difference": 0.04, "mean_absolute_difference_as_percent_of_the_mean_size": 12.0, "mean_absolute_difference_in_changes_between_members_as_percent_of_their_mean_size": 129.4}, "r²SCAN against HSE06": {"on_each_member's_sign": {"agree": 2, "disagree": 0}, "on_each_pair's_order": {"agree": 1, "disagree": 0}, "mean_difference": 0.035, "mean_absolute_difference_as_percent_of_the_mean_size": 6.0, "mean_absolute_difference_in_changes_between_members_as_percent_of_their_mean_size": 64.7}, "r²SCAN+rVV10 against HSE06": {"on_each_member's_sign": {"agree": 2, "disagree": 0}, "on_each_pair's_order": {"agree": 0, "disagree": 0, "too_close_to_tell": 1}, "mean_difference": 0.03, "mean_absolute_difference_as_percent_of_the_mean_size": 6.6, "mean_absolute_difference_in_changes_between_members_as_percent_of_their_mean_size": 70.6}, "RPBE against HSE06": {"on_each_member's_sign": {"agree": 2, "disagree": 0}, "on_each_pair's_order": {"agree": 0, "disagree": 1}, "mean_difference": 0.05, "mean_absolute_difference_as_percent_of_the_mean_size": 17.5, "mean_absolute_difference_in_changes_between_members_as_percent_of_their_mean_size": 188.2}}}, {"quantity": "the reaction energy, in eV", "methods_and_checks": ["Plane-wave PAW DFT, with waves that fade out about a cutoff of 510 eV and end at 561, the one k-point (¼, ¼, ¼) and 0.01 eV of Gaussian smearing. A learned potential proposed each route, and r²SCAN and HSE06 each relaxed its ends and its elastic band, unless a member's note says otherwise. The other hybrids are single points on HSE06's path, and the other functionals on r²SCAN's. Each member has its own lowest route, so the partner atoms can differ, as well as what the series changes. A route has a start and an end. Each is this route's own local minimum, with the reactants or the products side by side, and their lowest form can lie well under it. Against 10 measured activation energies of H₂'s reaction with dangling bonds and of the H's loss, with zero-point terms, HSE06 was 0.35 eV off on average (16% of their size). That missed our marks, but beat predicting no change between like cases. The others' mean misses were: HISS 0.36 eV (17%), r²SCAN 0.39 eV (18%). At the Si and Ge of a channel, its barriers counted from H₂ in the gas were on average 0.33 eV too low (21%), and its energies to free an H atom 0.48 eV too high (18%). Some of the measured barriers count from H₂ dissolved in the oxide, which could move that first error by 0.1 eV (6%) either way. Those are all in Si, SiGe, SiC or SiO₂, and no other material's, passivant's or step's energy was checked. On Al₂O₃ on As-terminated In₀.₅Ga₀.₅As(001): Its faces' As was allowed to bond to the film's metal but not to O, which sets a large dipole. Seven As atoms there are threefold. In HSE06 the film's bands, and probably its defects' levels with them, lie 1.7 eV lower against the channel than on a cation-terminated (001) face, and the barrier for electrons is 1.1 eV in place of 2.8. Measured barriers are nearer the latter."], "members": [{"member": "a dangling bond on As, backed by one Al, one Ga and one In, at H107, 1.0 Å into the In₀.₅Ga₀.₅As from interface 2, the lower As-terminated (001) face of In₀.₅Ga₀.₅As under Al₂O₃", "note": "In HSE06 the program warned that an end may lie above its minimum, which would make the barrier from it too low. In HSE06 the path passes a well of at least 0.87 eV, so it is more than one step, and only one of its tops was climbed. In HSE06 the path dips at least 0.87 eV under its end on that side of the top, so the barrier from that dip is higher.", "HSE06": 1.41, "HISS": 1.62, "r²SCAN": 1.38, "r²SCAN+rVV10": 1.37, "RPBE": 1.02}, {"member": "a dangling bond on As, backed by one As, one Ga and one In, at H105, 1.3 Å into the In₀.₅Ga₀.₅As from interface 1, the upper As-terminated (001) face of In₀.₅Ga₀.₅As under Al₂O₃", "note": "In HSE06 and r²SCAN an atom over 5 Å away moves by over 0.4 Å between the ends, so the energies may include a change in the stack itself. The two paths differ in whether O167–Al173 changes, so some of the functionals' spread may come from that.", "HSE06": 1.18, "HISS": 1.29, "r²SCAN": 1.1, "r²SCAN+rVV10": 1.09, "RPBE": 0.89}], "agreement": {"margin": 0.05, "all methods": {"on_each_member's_sign": {"agree": 2, "disagree": 0}, "on_each_pair's_order": {"agree": 1, "disagree": 0}}, "HISS against HSE06": {"on_each_member's_sign": {"agree": 2, "disagree": 0}, "on_each_pair's_order": {"agree": 1, "disagree": 0}, "mean_difference": 0.16, "mean_absolute_difference_as_percent_of_the_mean_size": 12.4, "mean_absolute_difference_in_changes_between_members_as_percent_of_their_mean_size": 43.5}, "r²SCAN against HSE06": {"on_each_member's_sign": {"agree": 2, "disagree": 0}, "on_each_pair's_order": {"agree": 1, "disagree": 0}, "mean_difference": -0.055, "mean_absolute_difference_as_percent_of_the_mean_size": 4.2, "mean_absolute_difference_in_changes_between_members_as_percent_of_their_mean_size": 21.7}, "r²SCAN+rVV10 against HSE06": {"on_each_member's_sign": {"agree": 2, "disagree": 0}, "on_each_pair's_order": {"agree": 1, "disagree": 0}, "mean_difference": -0.065, "mean_absolute_difference_as_percent_of_the_mean_size": 5.0, "mean_absolute_difference_in_changes_between_members_as_percent_of_their_mean_size": 21.7}, "RPBE against HSE06": {"on_each_member's_sign": {"agree": 2, "disagree": 0}, "on_each_pair's_order": {"agree": 1, "disagree": 0}, "mean_difference": -0.34, "mean_absolute_difference_as_percent_of_the_mean_size": 26.3, "mean_absolute_difference_in_changes_between_members_as_percent_of_their_mean_size": 43.5}}}, {"quantity": "the top's height over the separated reactants, with the site neutral, any molecule in the gas and any carrier at the band edge of In₀.₅Ga₀.₅As, in eV", "methods_and_checks": ["Plane-wave PAW DFT, with waves that fade out about a cutoff of 510 eV and end at 561, the one k-point (¼, ¼, ¼) and 0.01 eV of Gaussian smearing. A learned potential proposed each route, and r²SCAN and HSE06 each relaxed its ends and its elastic band, unless a member's note says otherwise. The other hybrids are single points on HSE06's path, and the other functionals on r²SCAN's. Each member has its own lowest route, so the partner atoms can differ, as well as what the series changes. A route has a start and an end. Each is this route's own local minimum, with the reactants or the products side by side, and their lowest form can lie well under it. Against 10 measured activation energies of H₂'s reaction with dangling bonds and of the H's loss, with zero-point terms, HSE06 was 0.35 eV off on average (16% of their size). That missed our marks, but beat predicting no change between like cases. The others' mean misses were: HISS 0.36 eV (17%), r²SCAN 0.39 eV (18%). At the Si and Ge of a channel, its barriers counted from H₂ in the gas were on average 0.33 eV too low (21%), and its energies to free an H atom 0.48 eV too high (18%). Some of the measured barriers count from H₂ dissolved in the oxide, which could move that first error by 0.1 eV (6%) either way. Those are all in Si, SiGe, SiC or SiO₂, and no other material's, passivant's or step's energy was checked. On Al₂O₃ on As-terminated In₀.₅Ga₀.₅As(001): Its faces' As was allowed to bond to the film's metal but not to O, which sets a large dipole. Seven As atoms there are threefold. In HSE06 the film's bands, and probably its defects' levels with them, lie 1.7 eV lower against the channel than on a cation-terminated (001) face, and the barrier for electrons is 1.1 eV in place of 2.8. Measured barriers are nearer the latter."], "members": [{"member": "a dangling bond on As, backed by one Al, one Ga and one In, at H107, 1.0 Å into the In₀.₅Ga₀.₅As from interface 2, the lower As-terminated (001) face of In₀.₅Ga₀.₅As under Al₂O₃", "note": "In HSE06 the program warned that an end may lie above its minimum, which would make the barrier from it too low. In HSE06 the path passes a well of at least 0.87 eV, so it is more than one step, and only one of its tops was climbed. In HSE06 the path dips at least 0.87 eV under its end on that side of the top, so the barrier from that dip is higher.", "HSE06": 2.56, "HISS": 2.56, "r²SCAN": 2.4, "r²SCAN+rVV10": 2.14, "RPBE": 3.15}, {"member": "a dangling bond on As, backed by one As, one Ga and one In, at H105, 1.3 Å into the In₀.₅Ga₀.₅As from interface 1, the upper As-terminated (001) face of In₀.₅Ga₀.₅As under Al₂O₃", "note": "In HSE06 and r²SCAN an atom over 5 Å away moves by over 0.4 Å between the ends, so the energies may include a change in the stack itself. The two paths differ in whether O167–Al173 changes, so some of the functionals' spread may come from that.", "HSE06": 1.69, "HISS": 1.84, "r²SCAN": 1.37, "r²SCAN+rVV10": 1.09, "RPBE": 1.92}], "agreement": {"margin": 0.05, "all methods": {"on_each_member's_sign": {"agree": 2, "disagree": 0}, "on_each_pair's_order": {"agree": 1, "disagree": 0}}, "HISS against HSE06": {"on_each_member's_sign": {"agree": 2, "disagree": 0}, "on_each_pair's_order": {"agree": 1, "disagree": 0}, "mean_difference": 0.075, "mean_absolute_difference_as_percent_of_the_mean_size": 3.5, "mean_absolute_difference_in_changes_between_members_as_percent_of_their_mean_size": 17.2}, "r²SCAN against HSE06": {"on_each_member's_sign": {"agree": 2, "disagree": 0}, "on_each_pair's_order": {"agree": 1, "disagree": 0}, "mean_difference": -0.24, "mean_absolute_difference_as_percent_of_the_mean_size": 11.3, "mean_absolute_difference_in_changes_between_members_as_percent_of_their_mean_size": 18.4}, "r²SCAN+rVV10 against HSE06": {"on_each_member's_sign": {"agree": 2, "disagree": 0}, "on_each_pair's_order": {"agree": 1, "disagree": 0}, "mean_difference": -0.51, "mean_absolute_difference_as_percent_of_the_mean_size": 24.0, "mean_absolute_difference_in_changes_between_members_as_percent_of_their_mean_size": 20.7}, "RPBE against HSE06": {"on_each_member's_sign": {"agree": 2, "disagree": 0}, "on_each_pair's_order": {"agree": 1, "disagree": 0}, "mean_difference": 0.41, "mean_absolute_difference_as_percent_of_the_mean_size": 19.3, "mean_absolute_difference_in_changes_between_members_as_percent_of_their_mean_size": 41.4}}}]}